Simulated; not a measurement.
{"formula": "Cu2AlBSe4", "space_group": "I-4", "property": "point defect", "of": {"defect": "V on Cu's site", "site": ["Cu", "2a", 0, 0, 0]}, "method": {"name": "r²SCAN supercell at one k-point, searched from several starting structures in PBEsol, corrected for its size, and set against HSE06's band edges", "program": "VASP 6.6.1, with our DFT code for the band edges and the permittivity, and pydefect 0.10.1 for the correction", "known_error": "Twenty-nine levels of Ti to Cu, nearly all in tetrahedral semiconductors, were 0.2 eV from measured ones on average, but both in gaps of over 3.5 eV were 0.8 too high; formation energies were 0.5 eV off for Schottky and Frenkel pairs, nearly all in halides, and a like calculation of neutral oxygen vacancies was 0.8 eV off."}, "notes": ["Where V has a partly filled d or f shell, its levels are less sure, since r²SCAN misplaces such a shell.", "The remaining notes are on the crystal's structure and ground state.", "r²SCAN puts Cu's and Ag's filled d levels too high, so such a compound's gap is typically 0.6 to 1.1 eV too narrow, and can close."], "caution": "Some of these results are doubtful; see the notes after them.", "values": {"host_band_gap_eV": 2.64, "stable_charges": [2, 1, 0, -1, -2], "transition_levels": [{"charges": "+2/+1", "above_valence_band_eV": 0.33, "below_conduction_band_eV": 2.31}, {"charges": "+1/0", "above_valence_band_eV": 1.64, "below_conduction_band_eV": 1.0}, {"charges": "0/-1", "above_valence_band_eV": 1.79, "below_conduction_band_eV": 0.84}, {"charges": "-1/-2", "above_valence_band_eV": 2.33, "below_conduction_band_eV": 0.3}], "formation_energy_with_fermi_level_at_valence_band_top_eV": {"+2": 2.02, "+1": 2.35, "0": 3.99, "-1": 5.78, "-2": 8.11, "-3": 10.91, "-4": 14.01}, "formation_energy_with_fermi_level_in_mid_gap_eV": 3.67, "growth_for_these_energies": {"favours_the_defect": "most", "chemical_potentials_from_elements_at_0_K_eV": {"V": -3.19, "Cu": -0.33}, "in_equilibrium_with": ["the phases into which the crystal would decompose, in its place", "solid BSe from our own calculations", "solid Cu₃BSe₄ from Alexandria", "solid Cu₃VSe₄ from the Materials Project"]}, "unpaired_electrons": {"+2": 2, "+1": 3, "0": 4, "-1": 3, "-2": 4}, "capture_of_a_carrier": {"charge_before": 0, "captures": "hole", "zero_phonon_line_eV": 1.64, "relaxation_energy_eV": 0.18, "mean_phonon_energy_meV": 30, "huang_rhys_factor": 6.2, "classical_barrier_to_nonradiative_capture_eV": 2.91, "emission_peak_if_radiative_eV": 1.46, "emission_width_at_300_K_eV": 0.24}}, "structure": {"cell": {"a": 5.424, "c": 10.442}, "sites": [["Cu", "2a", 0, 0, 0], ["Cu", "2c", 0, 0.5, 0.25], ["Al", "2b", 0, 0, 0.5], ["B", "2d", 0, 0.5, 0.75], ["Se", "8g", 0.222, 0.2754, 0.8645]], "relaxed_in": "r²SCAN", "starting_structure": "a calculated one from the Open Quantum Materials Database"}, "ground_state": {"method": "r²SCAN", "program": "our DFT code", "energy_above_hull_meV_per_atom": 35, "magnetic_order": "none"}, "notes_on_the_results": {"notes": ["Charges from +4 to −4 were calculated, in a supercell of 48 atoms whose images lie 10.0 Å apart. There, at one mean-value k-point, away from Γ, VASP relaxed 47 defect structures with PBEsol, and then, with r²SCAN, the best at each charge that the defect held. A relaxation stops, often at its first step in the second functional, once it is predicted to gain under 4 meV more in the first or 8 meV in the second, and that gain is counted. One that runs out of steps may have up to 50 meV left. The size correction (after Kumagai and Oba) uses a static permittivity of 9.5. Of two sites it is on the one that is lowest at a charge of +4, by 0.04 eV in PBEsol. Its other charges were started only there, and on another site its levels may differ.", "Aligned by the mean electrostatic potential, HSE06's valence-band top lies 0.63 eV below r²SCAN's, and its conduction-band bottom 0.16 eV above r²SCAN's, whose gap is 1.84 eV with the supercell's settings. Unless it is said below, a deep level stays put while those edges move, so its depth changes by that edge's shift.", "At a charge of +2, with two unpaired electrons and 83% of the atoms' spin on one V, it has 4 Se at 2.45 Å, where Cu had 4 Se at 2.38 Å. At a charge of +1, with three unpaired electrons and 92% of the atoms' spin on one V, it has 4 Se at 2.48 to 2.53 Å, where Cu had 4 Se at 2.38 Å. At a charge of 0, with four unpaired electrons and 89% of the atoms' spin on one V, it has 4 Se at 2.46 to 2.54 Å, where Cu had 4 Se at 2.38 Å. At a charge of −1, with three unpaired electrons and 93% of the atoms' spin on one V, it has 4 Se at 2.50 to 2.61 Å, 1 Cu at 2.60 Å and 1 Al at 2.91 Å, where Cu had 4 Se at 2.38 Å, and lies 0.4 Å off the site, and one Cu atom has moved 1.0 Å towards the defect's site. At a charge of −2, with four unpaired electrons and 86% of the atoms' spin on one V, it has 4 Se at 2.49 to 2.68 Å, 1 Cu at 2.61 Å and 2 Al at 2.89 to 2.98 Å, where Cu had 4 Se at 2.38 Å, and lies 0.6 Å off the site, and one Cu atom has moved 0.8 Å towards the defect's site.", "These energies put the crystal 35 meV per atom above its competing phases of other formulas, so it is taken as level with them, which narrows the chemical potentials' range or fixes them.", "At a charge of 0 the defect can capture a hole from the valence-band top, which frees 1.64 eV. The atoms then move, by 2.8 amu^½ Å in mass-weighted distance, and give 0.18 eV to phonons, so the emission peaks at 1.46 eV. Of that relaxation, 0.06 eV is the correction for the cell's size, mostly for the ions' polarisation beyond it. The motion and its forces are only those within the cell. By the forces that set off that motion, the phonons' mean energy is 30 meV, and so the Huang–Rhys factor is 6.2. That makes the band 0.17 eV wide at half its height in the cold, and 0.24 eV at 300 K. The two states' parabolas cross 2.9 eV up, which is the classical barrier to capture without light. Any error in HSE06's gap passes into these energies. Stiff modes rule the phonons' mean energy, so the Huang–Rhys factor is a lower bound. This isn't the light of a transition within V's own d or f shells, which wasn't calculated. In our tests in GaN, this method's emission peaks were 0.15 to 0.9 eV too low.", "With the Fermi level at the valence-band top, the formation energy is 5.05 eV at a charge of +4. By these runs that charge is never stable, and in a larger cell the defect may not keep it.", "The size correction reaches 2.0 eV, so the energy at a charge of −4 is less sure. The level (+2/+1) lies inside r²SCAN's own valence band, and would leave the gap if it moved with that edge to HSE06's. The charge 0 is stable by only 0.08 eV, which is within this method's error, so it may not be stable at all. Only the nearest neighbours are listed, so longer bonds may be left out. HSE06 often makes so wide a gap too narrow, by a few tenths of an eV or, in the widest, by over 2 eV, so levels may lie further from one edge or both than is given, and one just inside the true gap may be missed. The edges' error also passes into the formation energies of charged states, and of those with a shallow or localised carrier."]}, "run_times": {"this_property": ["Our DFT code, r²SCAN single point (8 atoms, 75 k-points): 7 s on 4 vCPUs (AMD EPYC).", "Our DFT code, HSE06 single point with band energies (8 atoms, 75 k-points, bands at 3 k-points): 53 s on 16 vCPUs (AMD EPYC).", "Our DFT code, r²SCAN single point with band energies (8 atoms, 128 k-points, bands at 4 k-points): 8 s on 4 vCPUs (AMD EPYC).", "Our DFT code, r²SCAN DFPT Γ-point phonons, permittivity and Born charges with their ground state (8 atoms, 5×5×5 k-mesh, further k-points of its own for the field's response): 35 s on 16 vCPUs (AMD EPYC).", "pydefect, finite-size charge corrections, 55 runs: 1 to 3 s each on 4 vCPUs (AMD EPYC), summing to 2.0 min.", "Its runs, timed or not, include those on the perfect crystal, and any on an element, but not those behind its hull of competing phases."]}}